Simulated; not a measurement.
{"series": "Ions by the loss of Cp from MCpCl, in the gas", "what_changes": "the central atom, M", "about": "These values are gathered from the members' own records, and the series may have further members that aren't given here. A pair of members is compared in the methods that have both. The methods disagree on it if two put it in opposite orders, each by more than any stated margin, and it's otherwise too close to tell if one is within that margin. Signs are counted likewise. A percentage is null where the mean size is within the margin. Agreement between methods doesn't show that they're right.", "quantities": [{"quantity": "the threshold at 0 K of dissociative attachment, with the electron on what is lost, in eV", "methods_and_checks": ["A threshold is the least energy that an electron has to bring for the parts at rest, with no barrier or resonance calculated, and a negative one means that the step gives out energy. Single points in PySCF, in a triple-zeta basis with diffuse functions (quadruple zeta for CCSD(T)), on ωB97X-D3(BJ) structures, with a shared spin–orbit shift and, unless the value is vertical, zero-point energy. A member may never have been made. Each ion has the lowest form that any start reached. Other isomers weren't searched for, and may lie lower. Thresholds of attachment aren't checked against measurements."], "members": [{"member": "e⁻ + MgCpCl → MgCl + Cp⁻", "ωB97M-V": 1.85, "PBE0-D3(BJ)": 1.74, "r²SCAN-D4": 1.75, "B2GP-PLYP-D3(BJ)": 1.76, "CCSD(T)": 1.85}, {"member": "e⁻ + TiCpCl → TiCl + Cp⁻", "ωB97M-V": 2.81, "PBE0-D3(BJ)": 2.79, "r²SCAN-D4": 2.75, "B2GP-PLYP-D3(BJ)": 2.88, "CCSD(T)": 3.07}, {"member": "e⁻ + ZrCpCl → ZrCl + Cp⁻", "note": "The doublet of ZrCl lies too close to its quartet to be sure of its spin.", "ωB97M-V": 3.2, "PBE0-D3(BJ)": 3.18, "r²SCAN-D4": 3.06, "B2GP-PLYP-D3(BJ)": 3.38, "CCSD(T)": 3.4}, {"member": "e⁻ + HfCpCl → HfCl + Cp⁻", "note": "The methods disagree on the spin of HfCpCl: the triplet is lower in r²SCAN-D4, by up to 0.03 eV. The relaxed HfCpCl is taken as the singlet in every method. In ωB97M-V, HfCpCl is a mixture of spins (⟨S²⟩ is 0.45, against 0.00 for a pure singlet), and no energy is corrected for that. Its own record has more doubts.", "ωB97M-V": 2.85, "PBE0-D3(BJ)": 2.96, "r²SCAN-D4": 3.03, "B2GP-PLYP-D3(BJ)": 2.92, "CCSD(T)": 2.76}, {"member": "e⁻ + MoCpCl → MoCl + Cp⁻", "ωB97M-V": 2.05, "PBE0-D3(BJ)": 2.0, "r²SCAN-D4": 1.91, "B2GP-PLYP-D3(BJ)": 2.29, "CCSD(T)": 2.22}, {"member": "e⁻ + FeCpCl → FeCl + Cp⁻", "note": "The methods disagree on the spin of FeCl: the quartet is lower in ωB97M-V, by up to 0.14 eV. The relaxed FeCl is taken as the sextet in every method.", "ωB97M-V": 2.13, "PBE0-D3(BJ)": 1.99, "r²SCAN-D4": 2.11, "B2GP-PLYP-D3(BJ)": 1.94, "CCSD(T)": 2.21}, {"member": "e⁻ + RuCpCl → RuCl + Cp⁻", "note": "ωB97M-V is 0.59 eV from CCSD(T) for this value, so the main value is unsure. CCSD(T) is unsure, since its triples move it by 0.66 eV for this value.", "ωB97M-V": 2.45, "PBE0-D3(BJ)": 2.54, "r²SCAN-D4": 2.76, "B2GP-PLYP-D3(BJ)": 2.93, "CCSD(T)": 3.03}, {"member": "e⁻ + ZnCpCl → ZnCl + Cp⁻", "ωB97M-V": 1.14, "PBE0-D3(BJ)": 1.08, "r²SCAN-D4": 1.06, "B2GP-PLYP-D3(BJ)": 1.09, "CCSD(T)": 1.43}, {"member": "e⁻ + AlCpCl → AlCl + Cp⁻", "ωB97M-V": -0.33, "PBE0-D3(BJ)": 0.01, "r²SCAN-D4": 0.14, "B2GP-PLYP-D3(BJ)": -0.24, "CCSD(T)": -0.27}, {"member": "e⁻ + SiCpCl → SiCl + Cp⁻", "ωB97M-V": 1.45, "PBE0-D3(BJ)": 1.46, "r²SCAN-D4": 1.38, "B2GP-PLYP-D3(BJ)": 1.39, "CCSD(T)": 1.35}], "agreement": {"margin": 0.05, "all methods": {"on_each_member's_sign": {"agree": 9, "disagree": 1}, "on_each_pair's_order": {"agree": 39, "disagree": 4, "too_close_to_tell": 2}}, "PBE0-D3(BJ) against ωB97M-V": {"on_each_member's_sign": {"agree": 9, "disagree": 0, "too_close_to_tell": 1}, "on_each_pair's_order": {"agree": 43, "disagree": 0, "too_close_to_tell": 2}, "mean_difference": 0.015, "mean_absolute_difference_as_percent_of_the_mean_size": 4.7, "mean_absolute_difference_in_changes_between_members_as_percent_of_their_mean_size": 13.0}, "r²SCAN-D4 against ωB97M-V": {"on_each_member's_sign": {"agree": 9, "disagree": 1}, "on_each_pair's_order": {"agree": 42, "disagree": 0, "too_close_to_tell": 3}, "mean_difference": 0.035, "mean_absolute_difference_as_percent_of_the_mean_size": 7.7, "mean_absolute_difference_in_changes_between_members_as_percent_of_their_mean_size": 19.5}, "B2GP-PLYP-D3(BJ) against ωB97M-V": {"on_each_member's_sign": {"agree": 10, "disagree": 0}, "on_each_pair's_order": {"agree": 41, "disagree": 1, "too_close_to_tell": 3}, "mean_difference": 0.074, "mean_absolute_difference_as_percent_of_the_mean_size": 7.5, "mean_absolute_difference_in_changes_between_members_as_percent_of_their_mean_size": 19.0}, "CCSD(T) against ωB97M-V": {"on_each_member's_sign": {"agree": 10, "disagree": 0}, "on_each_pair's_order": {"agree": 40, "disagree": 2, "too_close_to_tell": 3}, "mean_difference": 0.145, "mean_absolute_difference_as_percent_of_the_mean_size": 9.0, "mean_absolute_difference_in_changes_between_members_as_percent_of_their_mean_size": 20.2}}}, {"quantity": "the threshold at 0 K of dissociative ionisation, in eV", "methods_and_checks": ["A threshold is the least energy that an electron has to bring for the parts at rest, with no barrier or resonance calculated, and a negative one means that the step gives out energy. Single points in PySCF, in a triple-zeta basis with diffuse functions (quadruple zeta for CCSD(T)), on ωB97X-D3(BJ) structures, with a shared spin–orbit shift and, unless the value is vertical, zero-point energy. A member may never have been made. Each ion has the lowest form that any start reached. Other isomers weren't searched for, and may lie lower. The check that follows covers only the members that are marked as within it. On 16 measured thresholds of dissociative ionisation (of halomethanes, three hydrides and three carbonyls), ωB97M-V is off by a mean of 0.25 eV (2.1%), which passes the limit of 3% that was set beforehand, as do its trends."], "members": [{"member": "e⁻ + MgCpCl → MgCl⁺ + Cp + 2 e⁻", "ωB97M-V": 11.26, "PBE0-D3(BJ)": 11.29, "r²SCAN-D4": 11.23, "B2GP-PLYP-D3(BJ)": 11.35, "CCSD(T)": 11.36}, {"member": "e⁻ + TiCpCl → TiCl⁺ + Cp + 2 e⁻", "note": "ωB97M-V is 0.38 eV from CCSD(T) for this value, so the main value is unsure.", "ωB97M-V": 11.51, "PBE0-D3(BJ)": 11.58, "r²SCAN-D4": 11.62, "B2GP-PLYP-D3(BJ)": 11.67, "CCSD(T)": 11.89}, {"member": "e⁻ + ZrCpCl → ZrCl⁺ + Cp + 2 e⁻", "ωB97M-V": 11.5, "PBE0-D3(BJ)": 11.53, "r²SCAN-D4": 11.42, "B2GP-PLYP-D3(BJ)": 11.67, "CCSD(T)": 11.69}, {"member": "e⁻ + HfCpCl → HfCl⁺ + Cp + 2 e⁻", "note": "The methods disagree on the spin of HfCpCl: the triplet is lower in r²SCAN-D4, by up to 0.03 eV. The relaxed HfCpCl is taken as the singlet in every method. In ωB97M-V, HfCpCl is a mixture of spins (⟨S²⟩ is 0.45, against 0.00 for a pure singlet), and no energy is corrected for that. Its own record has more doubts.", "ωB97M-V": 11.61, "PBE0-D3(BJ)": 11.62, "r²SCAN-D4": 11.55, "B2GP-PLYP-D3(BJ)": 11.73, "CCSD(T)": 11.65}, {"member": "e⁻ + MoCpCl → MoCl⁺ + Cp + 2 e⁻", "ωB97M-V": 11.83, "PBE0-D3(BJ)": 11.87, "r²SCAN-D4": 11.91, "B2GP-PLYP-D3(BJ)": 12.16, "CCSD(T)": 12.18}, {"member": "e⁻ + FeCpCl → FeCl⁺ + Cp + 2 e⁻", "ωB97M-V": 11.73, "PBE0-D3(BJ)": 11.69, "r²SCAN-D4": 11.77, "B2GP-PLYP-D3(BJ)": 11.76, "CCSD(T)": 12.03}, {"member": "e⁻ + RuCpCl → RuCl⁺ + Cp + 2 e⁻", "note": "ωB97M-V is 0.43 eV from CCSD(T) for this value, so the main value is unsure. CCSD(T) is unsure, since its triples move it by 0.75 eV for this value.", "ωB97M-V": 12.53, "PBE0-D3(BJ)": 12.42, "r²SCAN-D4": 12.5, "B2GP-PLYP-D3(BJ)": 12.95, "CCSD(T)": 12.96}, {"member": "e⁻ + ZnCpCl → ZnCl⁺ + Cp + 2 e⁻", "ωB97M-V": 11.8, "PBE0-D3(BJ)": 11.78, "r²SCAN-D4": 11.88, "B2GP-PLYP-D3(BJ)": 11.84, "CCSD(T)": 12.11}, {"member": "e⁻ + AlCpCl → AlCl⁺ + Cp + 2 e⁻", "ωB97M-V": 10.74, "PBE0-D3(BJ)": 10.88, "r²SCAN-D4": 10.8, "B2GP-PLYP-D3(BJ)": 10.73, "CCSD(T)": 10.79}, {"member": "e⁻ + SiCpCl → SiCl⁺ + Cp + 2 e⁻", "ωB97M-V": 10.35, "PBE0-D3(BJ)": 10.64, "r²SCAN-D4": 10.55, "B2GP-PLYP-D3(BJ)": 10.5, "CCSD(T)": 10.46}], "agreement": {"margin": 0.05, "all methods": {"on_each_member's_sign": {"agree": 10, "disagree": 0}, "on_each_pair's_order": {"agree": 40, "disagree": 1, "too_close_to_tell": 4}}, "PBE0-D3(BJ) against ωB97M-V": {"on_each_member's_sign": {"agree": 10, "disagree": 0}, "on_each_pair's_order": {"agree": 42, "disagree": 0, "too_close_to_tell": 3}, "mean_difference": 0.044, "mean_absolute_difference_as_percent_of_the_mean_size": 0.7, "mean_absolute_difference_in_changes_between_members_as_percent_of_their_mean_size": 17.6}, "r²SCAN-D4 against ωB97M-V": {"on_each_member's_sign": {"agree": 10, "disagree": 0}, "on_each_pair's_order": {"agree": 42, "disagree": 1, "too_close_to_tell": 2}, "mean_difference": 0.037, "mean_absolute_difference_as_percent_of_the_mean_size": 0.7, "mean_absolute_difference_in_changes_between_members_as_percent_of_their_mean_size": 15.0}, "B2GP-PLYP-D3(BJ) against ωB97M-V": {"on_each_member's_sign": {"agree": 10, "disagree": 0}, "on_each_pair's_order": {"agree": 42, "disagree": 0, "too_close_to_tell": 3}, "mean_difference": 0.15, "mean_absolute_difference_as_percent_of_the_mean_size": 1.3, "mean_absolute_difference_in_changes_between_members_as_percent_of_their_mean_size": 22.3}, "CCSD(T) against ωB97M-V": {"on_each_member's_sign": {"agree": 10, "disagree": 0}, "on_each_pair's_order": {"agree": 41, "disagree": 1, "too_close_to_tell": 3}, "mean_difference": 0.226, "mean_absolute_difference_as_percent_of_the_mean_size": 2.0, "mean_absolute_difference_in_changes_between_members_as_percent_of_their_mean_size": 25.3}}}, {"quantity": "the threshold at 0 K of dissociative attachment, with the electron on what remains, in eV", "methods_and_checks": ["A threshold is the least energy that an electron has to bring for the parts at rest, with no barrier or resonance calculated, and a negative one means that the step gives out energy. Single points in PySCF, in a triple-zeta basis with diffuse functions (quadruple zeta for CCSD(T)), on ωB97X-D3(BJ) structures, with a shared spin–orbit shift and, unless the value is vertical, zero-point energy. A member may never have been made. Each ion has the lowest form that any start reached. Other isomers weren't searched for, and may lie lower. Thresholds of attachment aren't checked against measurements."], "members": [{"member": "e⁻ + MgCpCl → MgCl⁻ + Cp", "ωB97M-V": 2.01, "PBE0-D3(BJ)": 1.96, "r²SCAN-D4": 2.05, "B2GP-PLYP-D3(BJ)": 2.12, "CCSD(T)": 2.08}, {"member": "e⁻ + TiCpCl → TiCl⁻ + Cp", "ωB97M-V": 3.43, "PBE0-D3(BJ)": 3.55, "r²SCAN-D4": 3.56, "B2GP-PLYP-D3(BJ)": 3.58, "CCSD(T)": 3.6}, {"member": "e⁻ + ZrCpCl → ZrCl⁻ + Cp", "note": "In the reference determinant of B2GP-PLYP-D3(BJ), ZrCl⁻ is a mixture of spins (⟨S²⟩ is 2.22, against 2.00 for a pure triplet), which makes B2GP-PLYP-D3(BJ) less sure.", "ωB97M-V": 3.85, "PBE0-D3(BJ)": 3.96, "r²SCAN-D4": 3.85, "B2GP-PLYP-D3(BJ)": 4.14, "CCSD(T)": 3.92}, {"member": "e⁻ + HfCpCl → HfCl⁻ + Cp", "note": "The methods disagree on the spin of HfCpCl: the triplet is lower in r²SCAN-D4, by up to 0.03 eV. The relaxed HfCpCl is taken as the singlet in every method. In ωB97M-V, HfCpCl is a mixture of spins (⟨S²⟩ is 0.45, against 0.00 for a pure singlet), and no energy is corrected for that.", "ωB97M-V": 4.3, "PBE0-D3(BJ)": 4.19, "r²SCAN-D4": 4.12, "B2GP-PLYP-D3(BJ)": 4.4, "CCSD(T)": 4.2}, {"member": "e⁻ + MoCpCl → MoCl⁻ + Cp", "note": "The quintet of MoCl⁻ lies too close to its septet to be sure of its spin.", "ωB97M-V": 2.71, "PBE0-D3(BJ)": 2.6, "r²SCAN-D4": 2.42, "B2GP-PLYP-D3(BJ)": 3.05, "CCSD(T)": 2.81}, {"member": "e⁻ + FeCpCl → FeCl⁻ + Cp", "ωB97M-V": 2.16, "PBE0-D3(BJ)": 2.2, "r²SCAN-D4": 2.13, "B2GP-PLYP-D3(BJ)": 2.28, "CCSD(T)": 2.39}, {"member": "e⁻ + RuCpCl → RuCl⁻ + Cp", "note": "CCSD(T) is unsure, since its triples move it by 0.71 eV for this value.", "ωB97M-V": 2.99, "PBE0-D3(BJ)": 2.95, "r²SCAN-D4": 2.94, "B2GP-PLYP-D3(BJ)": 3.37, "CCSD(T)": 3.27}, {"member": "e⁻ + ZnCpCl → ZnCl⁻ + Cp", "ωB97M-V": 0.77, "PBE0-D3(BJ)": 0.75, "r²SCAN-D4": 0.7, "B2GP-PLYP-D3(BJ)": 0.82, "CCSD(T)": 1.09}, {"member": "e⁻ + AlCpCl → AlCl⁻ + Cp", "ωB97M-V": 1.44, "PBE0-D3(BJ)": 1.47, "r²SCAN-D4": 1.5, "B2GP-PLYP-D3(BJ)": 1.5, "CCSD(T)": 1.4}, {"member": "e⁻ + SiCpCl → SiCl⁻ + Cp", "ωB97M-V": 2.12, "PBE0-D3(BJ)": 1.89, "r²SCAN-D4": 1.7, "B2GP-PLYP-D3(BJ)": 2.06, "CCSD(T)": 1.93}], "agreement": {"margin": 0.05, "all methods": {"on_each_member's_sign": {"agree": 10, "disagree": 0}, "on_each_pair's_order": {"agree": 43, "disagree": 1, "too_close_to_tell": 1}}, "PBE0-D3(BJ) against ωB97M-V": {"on_each_member's_sign": {"agree": 10, "disagree": 0}, "on_each_pair's_order": {"agree": 43, "disagree": 1, "too_close_to_tell": 1}, "mean_difference": -0.026, "mean_absolute_difference_as_percent_of_the_mean_size": 3.3, "mean_absolute_difference_in_changes_between_members_as_percent_of_their_mean_size": 9.7}, "r²SCAN-D4 against ωB97M-V": {"on_each_member's_sign": {"agree": 10, "disagree": 0}, "on_each_pair's_order": {"agree": 43, "disagree": 1, "too_close_to_tell": 1}, "mean_difference": -0.081, "mean_absolute_difference_as_percent_of_the_mean_size": 4.9, "mean_absolute_difference_in_changes_between_members_as_percent_of_their_mean_size": 14.8}, "B2GP-PLYP-D3(BJ) against ωB97M-V": {"on_each_member's_sign": {"agree": 10, "disagree": 0}, "on_each_pair's_order": {"agree": 43, "disagree": 1, "too_close_to_tell": 1}, "mean_difference": 0.154, "mean_absolute_difference_as_percent_of_the_mean_size": 6.4, "mean_absolute_difference_in_changes_between_members_as_percent_of_their_mean_size": 12.4}, "CCSD(T) against ωB97M-V": {"on_each_member's_sign": {"agree": 10, "disagree": 0}, "on_each_pair's_order": {"agree": 43, "disagree": 1, "too_close_to_tell": 1}, "mean_difference": 0.091, "mean_absolute_difference_as_percent_of_the_mean_size": 6.1, "mean_absolute_difference_in_changes_between_members_as_percent_of_their_mean_size": 15.2}}}]}